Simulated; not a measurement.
{"formula": "Li2CuFeO4", "space_group": "P2/m", "property": "magnetic ground state among collinear orders", "method": {"name": "r²SCAN+U (U = 2.5 eV on Fe)", "program": "dft", "known_error": "On oxides and halides with a U in our tests, it told rightly whether a magnet has a net moment or is an antiferromagnet in 158 of 184, missed measured ordered moments by 0.3 μB on average, and gave an order to 10 of 11 that really have none. Its competing phases and elements may have used any of our builds. Put on one zero, their energies agreed within 0.13 meV per atom in nine of ten, but about one magnetic run in fifty ended in another state."}, "notes": ["The moments are spins alone, and a site's is that within a sphere whose radius is about 0.4 of its atom's shortest bond.", "A label such as O1 counts that element's sites, in the structure's order.", "r²SCAN binds monovalent Cu in oxides too weakly against divalent Cu and the metal, by about 0.1 eV for each Cu atom in our test against measurement. So it makes Cu₂O unstable against CuO and Cu, though the real one is stable."], "caution": "Some of these results are doubtful; see the notes after them.", "structure": {"cell": {"a": 5.038, "b": 2.925, "c": 5.096, "beta": 109.33}, "sites": [["Li", "1a", 0, 0, 0], ["Li", "1e", 0.5, 0.5, 0], ["Cu", "1f", 0, 0.5, 0.5], ["Fe", "1g", 0.5, 0, 0.5], ["O", "2m", 0.2392, 0, 0.7297], ["O", "2n", 0.2545, 0.5, 0.2675]], "relaxed_in": "r²SCAN+U (U = 2.5 eV on Fe)", "starting_structure": "a calculated one from the Alexandria database"}, "values": {"magnetic_order": "antiferromagnetic", "kind_of_order_is_decided_in_this_method": true, "net_moment_μB_per_formula_unit": 0.0, "site_moments_μB": {"Cu": [1.0, -1.0], "Fe": [3.99, -3.99], "O1": [0.41, -0.41], "O2": [0.37, -0.37]}, "list_of_orders": [{"order": "the ground state's order (spins opposed in none of the Cu–Fe pairs at 2.91 Å, none at 5.06 Å and all at 5.09 Å)", "energy_meV_per_magnetic_atom": -8.6}, {"order": "parallel spins", "energy_meV_per_magnetic_atom": 0}, {"order": "spins opposed in half of the Cu–Fe pairs at 2.91 Å, half at 5.06 Å, half at 5.09 Å and none of the Cu–Cu pairs at 5.10 Å", "energy_meV_per_magnetic_atom": 12.1}, {"order": "spins opposed in all of the Cu–Fe pairs at 2.91 Å, all at 5.06 Å and none at 5.09 Å", "energy_meV_per_magnetic_atom": 52}, {"order": "Cu opposed to Fe (spins opposed in all of the Cu–Fe pairs at 2.91 Å, all at 5.06 Å and all at 5.09 Å)", "energy_meV_per_magnetic_atom": 55}]}, "ground_state": {"method": "r²SCAN+U", "program": "dft", "energy_above_hull_meV_per_atom": 31}, "notes_on_the_results": {"notes": ["By their coarse meshes of k-points, the list's energies can be several meV off.", "Another structure of this formula, one from the Materials Project in space group I-4m2, lies 14 meV per atom below the crystal.", "Spins are parallel out to 5.06 Å, and opposed in all of the Cu–Fe pairs at 5.09 Å and in all of the Cu–Cu pairs at 5.10 Å. The spins form alternating (001) layers, 4.8 Å apart.", "This is the lowest state found from 12 collinear starts. The list's distances and energies, per Cu or Fe atom, are from rougher runs with fewer k-points, on the structure relaxed from parallel spins. With the full k-points, and relaxed only where that promised a gain, this state lies 8.7 meV per Cu or Fe atom below parallel spins. Relaxing this order promised next to no gain, so its structure is the one to which the parallel start relaxed. The list leaves out further states, from +12.2 up.", "The crystal has moments on Cu, which has no U, and in our tests on such compounds the gap in r²SCAN+U was typically a third of HSE06's."]}}